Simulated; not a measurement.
{"formula": "La2Co2Zn15", "space_group": "R-3m", "property": "orbital make-up of the electronic states", "method": {"name": "r²SCAN, with Löwdin's projections of the states", "program": "our DFT code", "known_error": "In our tests on 61 crystals, our DFT code and VASP agreed within 0.05 eV on a centre and 1 point on a share nine times in ten, but another choice of orbitals often changes a share by 10 to 60% of itself, and typically moves a centre by 0.1 eV, or by 0.3 for an early metal's d and 0.7 for a metal's p."}, "notes": ["Our DFT code projects the states on free atoms' orbitals, made orthogonal by Löwdin's method, and our own script averages over energy, so counts and shares are approximate.", "A shell's centre is the mean energy of the middle 80% of its filled states, over all its element's atoms, and its marks are the means around their 10% and 90% points. Its count includes its share of the bonds, so a formally empty shell has one too.", "In our tests against measurement (in arXiv:1505.05245 and arXiv:2007.11150), r²SCAN put the d states of Zn and Cd 1.6 to 3.2 eV too high.", "Energies are from the Fermi level, and states are counted down to −12 eV, or −17 for La 5d and Zn 3d. A shell may have gaps between its marks, so its centre is a mean and needn't be a level. Weight in a distant band can pull a mark far out, and the centre too.", "Densities of states are of both spins, and are converged to about 5%, except beside narrow peaks and in dips. Those at the Fermi level are averaged over about 0.1 eV, so beside a steep edge they take in its tail.", "The d shell of La is wide enough to take in part of the neighbours' states, so its weight in the filled states and at the Fermi level can be too high.", "The f shell of La is empty in the free atom, so its count is mixed in from other states, and its weight in the filled states and at the Fermi level depends much on the projection.", "The remaining notes are on the crystal's structure and ground state.", "r²SCAN puts the magnetic metals Cr, Fe and Co too low in energy beside many of their compounds, so one that has been made can seem unstable, most of all where that element is among its competing phases.", "r²SCAN can give a metal moments that are too large, or that the real one lacks, and can choose the wrong order."], "caution": "Some of these results are doubtful; see the notes after them.", "values": {"filled_shells": {"La 5d": {"electrons_per_atom": 3.3, "centre_eV": -1.97, "lower_mark_eV": -6.5, "upper_mark_eV": -0.3}, "La 4f": {"electrons_per_atom": 0.2, "centre_eV": -1.56, "lower_mark_eV": -6.0, "upper_mark_eV": -0.2}, "Co 3d": {"electrons_per_atom": 7.9, "centre_eV": -2.0, "lower_mark_eV": -3.5, "upper_mark_eV": -0.5}, "Zn 3d": {"electrons_per_atom": 10.0, "centre_eV": -7.55, "lower_mark_eV": -8.3, "upper_mark_eV": -7.0}}, "states_at_the_fermi_level_per_eV_per_atom": 0.35, "mean_states_per_eV_per_atom_in_ranges_from_the_fermi_level": {"−1.5 to 0 eV": 0.55, "−0.3 to 0 eV": 0.47, "0 to 0.3 eV": 0.37, "0 to 1.5 eV": 0.34}, "shares_at_the_fermi_level_percent": {"La 5d": 25, "Co 3d": 23, "La 4f": 3, "Zn 3d": 2, "the rest": 48}, "states_at_the_fermi_level_per_eV_per_atom_of_its_element": {"La 5d": 0.83, "La 4f": 0.091, "Co 3d": 0.77, "Zn 3d": 0.008}}, "structure": {"cell": {"a": 8.95, "c": 13.067}, "sites": [["La", "6c", 0, 0, 0.3361], ["Co", "6c", 0, 0, 0.093], ["Zn", "9d", 0.5, 0, 0.5], ["Zn", "18f", 0.2787, 0, 0], ["Zn", "18h", 0.1648, 0.8352, 0.1792]], "relaxed_in": "r²SCAN", "starting_structure": "a calculated one from the Alexandria database"}, "ground_state": {"method": "r²SCAN", "program": "our DFT code", "energy_above_hull_meV_per_atom": 52, "magnetic_order": "antiferromagnetic"}, "notes_on_the_results": {"notes": ["Within 1.5 eV of the Fermi level the density of states, per eV and atom and averaged over about 0.1 eV, is highest (0.66) at −0.95 eV. Within 1.5 eV of the Fermi level it is lowest (0.29) at +1.45 eV.", "The rest of the states lies in shells that aren't named, such as most elements' outer s, or in no orbital, as between the atoms. At the Fermi level it is so large that the named shells are a poor description. Most metals' empty p shells aren't projected on, so their neighbours' counts and shares take in part of that weight."]}, "run_times": {"this_property": ["Our DFT code, r²SCAN single point with density of states (38 atoms, 108 k-points, 500-point k-mesh for the density of states, spin-polarised): 3.7 min on 16 vCPUs (AMD EPYC)."]}}